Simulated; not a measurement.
{"formula": "Ba3Rh2HfO9", "space_group": "P-3m1", "property": "magnetocrystalline anisotropy and orbital moments", "method": {"name": "r²SCAN with spin–orbit coupling, by second variation with a local stand-in for r²SCAN's exchange–correlation kernel in the spins' response", "program": "dft", "known_error": "On 20 ferromagnetic metals in our tests, given their measured structures and orders, it had the measured easy direction for 15 and the anisotropy constant within a factor of two for 10, but another order can reverse its sign."}, "notes": ["These values belong to the calculated collinear order, which may well not be the real one, and another order would have others.", "The finest k-mesh has 1,944 points, with 116 empty bands and a smearing of 0.1 eV.", "An element's sites are numbered as they come in the structure.", "The remaining notes are on the crystal's structure and ground state.", "Without a U, r²SCAN can turn an insulating oxide or halide with moments into a metal.", "The magnetic orders were compared without spin–orbit coupling, which is strong on Rh, and can change which is lowest.", "r²SCAN can give a metal moments that are too large, or that the real one lacks, and can choose the wrong order."], "caution": "The crystal's structure or ground state is in some doubt; see the notes after the results.", "structure": {"cell": {"a": 5.732, "c": 7.038}, "sites": [["Ba", "1a", 0, 0, 0], ["Ba", "2d", "1/3", "2/3", 0.3226], ["Rh", "2d", "1/3", "2/3", 0.835], ["Hf", "1b", 0, 0, 0.5], ["O", "3e", 0.5, 0, 0], ["O", "6i", 0.17, 0.83, 0.6697]], "relaxed_in": "r²SCAN", "starting_structure": "a calculated one from the Alexandria database"}, "values": {"anisotropy_constant_MJ_per_m3": null}, "ground_state": {"method": "r²SCAN", "program": "dft", "energy_above_hull_meV_per_atom": 39, "magnetic_order": "ferromagnetic"}, "notes_on_the_results": {"notes": ["None of the figures below is given as a value, since it is an oxide or a halide that comes out as a metal, which is often false and then spoils the anisotropy.", "Spin–orbit coupling is added to the collinear state by second variation. In r²SCAN the spin moments within atomic spheres are Rh 0.49, O1 0.17, O2 0.04 μB. The net spin moment gives μ₀M = 0.12 T.", "The spins come out lying in the plane at right angles to c. Along c they cost 0.0144 meV per magnetic atom more, so K = −0.023 MJ/m³, to within about 0.046 from the k-points and their smearing.", "Orbital moments within atomic spheres, in second variation, with the spins along c and then along a, and positive where parallel to the atom's spin: Rh 0.069 and 0.077; O1 0.013 and 0.014; O2 0.003 and 0.003 μB.", "The remaining notes are on the crystal's structure and ground state.", "The Rh ions lie on a symmetry axis and, by a rough count from the net moment, may have their d level partly filled. Uniform strains that split it led to no clearly lower state, but no run started from a Jahn–Teller distortion that alternates from ion to ion. So r²SCAN could have missed a gap that needs such a distortion, or an order of the orbitals or charges.", "The ground state's Fermi level lies about 0.3 eV below a gap of about 0.4 eV, with 2 holes between them for every 15 atoms."]}, "run_times": {"this_property": ["r²SCAN single point with force-theorem magnetic anisotropy, 2 runs (15 atoms, 243 k-points, spin-polarised): 39 s and 2.0 min (1,944-point k-mesh for the non-self-consistent bands) on 16 vCPUs (AMD EPYC).", "pymatgen, Ewald sums of magnetic dipoles: 1 s on 4 vCPUs (AMD EPYC).", "Together these used 42 vCPU-minutes."]}}